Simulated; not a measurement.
{"formula": "Sr4CoO6", "space_group": "R-3c", "property": "effective masses", "method": {"name": "r²SCAN+U without spin–orbit coupling or phonons, as the bare bands' conductivity masses, averaged over each edge's carriers at 300 K", "program": "The DFT code and BoltzTraP2 26.3.1"}, "notes": ["A carrier's mass is the harmonic mean over directions.", "The distance to the next band is the least at one k-point, among the states within 0.1 eV of the edge.", "The masses are averaged over magnetic domains.", "A density-of-states mass is that of one band with both spins which would hold as many carriers.", "The moments are held in their order, which a real crystal may have lost at 300 K. Another order, even of nearly the same energy, can halve or double a heavy mass.", "These masses can depend strongly on the U, and with the same U two codes differed by a quarter in one of our tests. Real carriers in such a crystal may hop as small polarons, which are left out.", "The remaining notes are on the crystal's structure and ground state.", "In our tests on oxides, the gap in r²SCAN with a U missed measured ones by 0.5 eV on average, and was about as often too wide as too narrow.", "r²SCAN+U can choose the wrong magnetic order, or give one to a crystal that really has none."], "caution": "Some of these results are doubtful; see the notes after them.", "structure": {"cell": {"a": 9.593, "c": 11.82}, "sites": [["Sr", "6a", 0, 0, 0.25], ["Sr", "18e", 0.3703, 0, 0.25], ["Co", "6b", 0, 0, 0], ["O", "36f", 0.0244, 0.1777, 0.4048]], "relaxed_in": "r²SCAN+U (U = 2.3 eV on Co)", "starting_structure": "a guess, made by putting other elements into another crystal's structure, and relaxing or resizing it with learned potentials"}, "values": {"electron_mass_mₑ": 3.6, "electron_masses_by_direction_mₑ": {"in the ab plane": 3.3, "along c": 4.1}, "electron_density_of_states_mass_mₑ": 3.6, "effective_density_of_conduction_states_at_300_K_per_cm3": 1.7e+20, "conduction_bottom_at": "Γ", "distance_to_the_next_conduction_band_of_its_spin_eV": 0.0, "distance_to_the_conduction_bottom_of_the_other_spin_eV": 0.31, "hole_mass_mₑ": 2.6, "hole_masses_by_direction_mₑ": {"in the ab plane": 2.8, "along c": 2.4}, "hole_density_of_states_mass_mₑ": 1.6, "effective_density_of_valence_states_at_300_K_per_cm3": 5e+19, "valence_top_at": "Γ", "distance_to_the_next_valence_band_of_its_spin_eV": 0.18, "distance_to_the_valence_top_of_the_other_spin_eV": 0.22}, "ground_state": {"method": "r²SCAN+U", "program": "dft", "energy_above_hull_meV_per_atom": 20, "magnetic_order": "ferromagnetic", "kind_of_order_is_decided_in_this_method": false}, "notes_on_the_results": {"notes": ["HSE06 puts a band edge in another valley, so the masses may differ from these.", "HSE06 puts the valence top in the other spin, so the holes' masses may differ from these.", "The gap of these bands, 1.49 eV, is well under HSE06's, 2.75, but HSE06 can overstate the gaps of such compounds, so either may be the nearer.", "The remaining notes are on the crystal's structure and ground state.", "The magnetic order is undecided, since the lowest states are too close to rank with confidence.", "The gap depends on the order: in r²SCAN+U and on the same k-points, another state, with opposed spins and no net moment, has a gap that is 0.12 eV wider."], "on_the_method": {"known_error": "We have no test on magnets or on bands as narrow as its electrons', whose masses depend strongly on the functional and the U, and whose real carriers often hop as small polarons."}}, "run_times": {"this_property": ["r²SCAN+U single point with band energies, 5 runs (22 atoms, 128 k-points, spin-polarised): from 36 s (bands at 55 k-points) to 87 s (bands at 270 k-points) on 16 vCPUs (AMD EPYC), summing to 5.1 min.", "BoltzTraP2, band interpolation and Boltzmann transport (22 atoms, 18 bands, 584 irreducible k-points): 11 s on 4 vCPUs (AMD EPYC).", "Together these used 82 vCPU-minutes."]}}